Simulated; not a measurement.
{"formula": "Ca5Mg3", "space_group": "P4/mmm", "property": "orbital make-up of the electronic states", "method": {"name": "r²SCAN, with Löwdin's projections of the states", "program": "our DFT code", "known_error": "In our tests on 61 crystals, our DFT code and VASP agreed within 0.05 eV on a centre and 1 point on a share nine times in ten, but another choice of orbitals often changes a share by 10 to 60% of itself, and typically moves a centre by 0.1 eV, or by 0.3 for an early metal's d and 0.7 for a metal's p."}, "notes": ["Our DFT code projects the states on free atoms' orbitals, made orthogonal by Löwdin's method, and our own script averages over energy, so counts and shares are approximate.", "Densities of states are of both spins, and are converged to about 5%, except beside narrow peaks and in dips. Those at the Fermi level are averaged over about 0.1 eV, so beside a steep edge they take in its tail.", "The rest of the states lies in shells that aren't named, such as most elements' outer s, or in no orbital, as between the atoms. Most metals' empty p shells aren't projected on, so their neighbours' counts and shares take in part of that weight.", "The empty d shell of Ca is projected on for the shares, and not for the counts.", "The d shell of Ca is wide enough to take in part of the neighbours' states, so its weight at the Fermi level can be too high."], "caution": "The crystal's structure or ground state is in some doubt; see the notes after the results.", "values": {"states_at_the_fermi_level_per_eV_per_atom": 0.9, "mean_states_per_eV_per_atom_in_ranges_from_the_fermi_level": {"−1.5 to 0 eV": 0.66, "−0.3 to 0 eV": 0.94, "0 to 0.3 eV": 0.85, "0 to 1.5 eV": 0.9}, "shares_at_the_fermi_level_percent": {"Ca 3d": 61, "the rest": 39}, "states_at_the_fermi_level_per_eV_per_atom_of_its_element": {"Ca 3d": 0.88}}, "structure": {"cell": {"a": 3.974, "c": 17.405}, "sites": [["Ca", "1a", 0, 0, 0], ["Ca", "2g", 0, 0, 0.2275], ["Ca", "2h", 0.5, 0.5, 0.3865], ["Mg", "1b", 0, 0, 0.5], ["Mg", "2h", 0.5, 0.5, 0.1142]], "relaxed_in": "r²SCAN", "starting_structure": "a calculated one from the Alexandria database"}, "ground_state": {"method": "r²SCAN", "program": "our DFT code", "energy_above_hull_meV_per_atom": 18, "magnetic_order": "none"}, "notes_on_the_results": {"notes": ["This analysis names no shell of its elements.", "Within 1.5 eV of the Fermi level the density of states, per eV and atom and averaged over about 0.1 eV, is highest (1.46) at +1.00 eV. Within 1.5 eV of the Fermi level it is lowest (0.46) at −1.20 eV.", "The remaining notes are on the crystal's structure and ground state.", "Learned potentials relaxed some other structures of this formula and put them higher, and DFT didn't calculate them, so one may still be lower."]}, "run_times": {"this_property": ["Our DFT code, r²SCAN single point with density of states (8 atoms, 243 k-points, 1,156-point k-mesh for the density of states): 12 s on 16 vCPUs (AMD EPYC)."]}}